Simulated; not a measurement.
{"formula": "Y6Au2Zn", "space_group": "Immm", "property": "relaxed structure and formation energy", "method": {"name": "r²SCAN", "program": "our DFT code", "known_error": "On alloys and other crystals with few anions or none in our tests, it missed measured formation enthalpies by 0.05 eV per atom and volumes by 1.5% on average. Its competing phases and elements may have used any of our builds. Put on one zero, their energies agreed within 0.13 meV per atom in nine of ten, but about one magnetic run in fifty ended in another state."}, "notes": ["The values with spin–orbit coupling rest on a further run, with no atom moved. All the others leave it out. In our tests on six compounds, our DFT code and VASP differed by 0.01 eV per atom on average in the coupling's effect on the formation energy.", "The hull is built from a list of measured and predicted phases of these elements, in the same method. Most of those were relaxed by a learned potential and then loosely by DFT, which in a few left the potential's cell as it was.", "In our tests the cohesive energies of 22 transition metals missed by 0.4 eV per atom on average, and a compound carries its elements' errors in proportion.", "The states at the Fermi level are averaged over about 0.1 eV.", "A label such as Y1 counts that element's sites, in the structure's order.", "The formation energy is relative to hcp Y (ferromagnetic in r²SCAN, unlike the real metal; the moments lower that metal by about 40 meV per Y atom), fcc Au and hcp Zn.", "Our list of phases has no other structure of this formula, so none was compared."], "structure": {"cell": {"a": 9.675, "b": 9.769, "c": 10.281}, "sites": [["Y", "8l", 0, 0.307, 0.2391], ["Y", "8m", 0.2107, 0, 0.1696], ["Y", "8n", 0.2791, 0.3224, 0], ["Au", "4g", 0, 0.1539, 0], ["Au", "4i", 0, 0, 0.3634], ["Zn", "2b", 0, 0.5, 0.5], ["Zn", "2d", 0.5, 0, 0.5]], "relaxed_in": "r²SCAN", "before_relaxation": {"source": "a guess, made by putting other elements into a known structure and scaling its cell", "space_group": "Immm", "cell": {"a": 9.661, "b": 9.868, "c": 10.202}, "sites": [["Y", "8l", 0, 0.3107, 0.2436], ["Y", "8m", 0.1987, 0, 0.1753], ["Y", "8n", 0.2749, 0.3205, 0], ["Au", "4g", 0, 0.1514, 0], ["Au", "4i", 0, 0, 0.3805], ["Zn", "2b", 0, 0.5, 0.5], ["Zn", "2d", 0.5, 0, 0.5]]}}, "values": {"formation_energy_eV_per_atom": -0.488, "energy_above_hull_meV_per_atom": 76, "cohesive_energy_eV_per_atom": 4.16, "band_gap_eV": 0.0, "states_at_fermi_level_per_eV_per_atom": 0.86, "unenhanced_sommerfeld_coefficient_mJ_per_K2_per_mol_of_atoms": 2.03, "density_g_per_cm3": 6.79, "volume_Å3_per_atom": 26.99, "magnetic_order": "none", "formation_energy_with_spin_orbit_eV_per_atom": -0.514, "band_gap_with_spin_orbit_eV": 0.0, "states_at_fermi_level_with_spin_orbit_per_eV_per_atom": 0.82, "dimensions_of_bonding": 3, "is_polar": false, "nearest_neighbours_Å": {"Au–Au": 2.81, "Y–Au": 2.85, "Y–Zn": 3.1}, "neighbours": {"Y1": "2 Au at 2.88 and 3.26 Å, 2 Zn at 3.10 and 3.28 Å and 9 Y at 3.50 to 3.77 Å", "Y2": "3 Au (1 at 2.85 and 2 at 3.08 Å), 1 Zn at 3.30 Å and 9 Y at 3.49 to 3.82 Å", "Y3": "3 Au (2 at 3.09 and 1 at 3.16 Å), 2 Zn at 3.21 and 3.81 Å and 9 Y at 3.47 to 3.82 Å", "Au1": "8 Y (2 at 2.88, 4 at 3.08 and 2 at 3.16 Å), 1 Au at 3.01 Å and 1 Zn at 3.38 Å", "Au2": "1 Au at 2.81 Å and 8 Y (2 at 2.85, 4 at 3.09 and 2 at 3.26 Å)", "Zn1": "12 Y (4 at 3.28, 4 at 3.30 and 4 at 3.81 Å) [icosahedron]", "Zn2": "8 Y (4 at 3.10 and 4 at 3.21 Å) and 2 Au at 3.38 Å"}, "lowest_mixture_of_other_formulas": [{"formula": "Y2Au", "space_group": "Pnma", "share_of_atoms": 0.667, "formation_energy_eV_per_atom": -0.709, "structure_is_from": "the Materials Project"}, {"formula": "Y2Zn", "space_group": "Pnma", "share_of_atoms": 0.333, "formation_energy_eV_per_atom": -0.273, "structure_is_from": "OQMD"}], "energy_above_that_mixture_meV_per_atom": 76}, "notes_on_the_results": {"notes": ["DFT reaches this structure both by itself and after a learned potential has taken the relaxation's first steps. No distortion of lower symmetry was looked for, except any that an order of spins or orbitals brings, so the crystal may be unstable against one.", "No lower state came from starting with parallel or opposed spins."]}, "run_times": {"relaxation_and_ground_state": ["The learned potential PET-MAD, first guess at the structure, which DFT may not use (18 atoms): 14 s on 4 vCPUs (AMD EPYC).", "Our DFT code, r²SCAN single point, 4 runs (18 atoms): from 23 s (72 k-points, light settings) to 78 s (3×3×3 k-mesh, spin-polarised) on 4 vCPUs (Intel Xeon), summing to 3.1 min.", "Our DFT code, r²SCAN single point, 14 runs: from 10 s (18 atoms, 4×4×4 k-mesh, spin-polarised, light settings) to 1.9 min (36 atoms, 32 k-points, spin-polarised, light settings) on 16 vCPUs, summing to 7.5 min.", "Our DFT code, r²SCAN relaxation, 2 runs (18 atoms): 34 s (96 k-points, 6 steps) and 41 s (32 k-points, spin-polarised, 5 steps) on 16 vCPUs (Intel Xeon).", "Our DFT code, r²SCAN single point with band energies (18 atoms, 96 k-points, bands at 107 k-points): 28 s on 16 vCPUs (Intel Xeon).", "Our DFT code, r²SCAN single point with density of states (18 atoms, 45 k-points, 360-point k-mesh for the density of states): 12 s on 16 vCPUs (AMD EPYC).", "Our DFT code, r²SCAN+SOC single point with density of states (18 atoms, 45 k-points, 360-point k-mesh for the density of states): 3.9 min on 16 vCPUs (Intel Xeon).", "Together these used 3.8 vCPU-hours."]}}